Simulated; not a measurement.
{"formula": "Na2Ce3Br8", "space_group": "P1", "property": "effective masses", "method": {"name": "r²SCAN+U without spin–orbit coupling or phonons, as the bare bands' conductivity masses, averaged over each edge's carriers at 300 K", "program": "The DFT code and BoltzTraP2 26.3.1", "known_error": "We have no test on magnets or on bands as narrow as its electrons', whose masses depend strongly on the functional and the U, and whose real carriers often hop as small polarons."}, "notes": ["A carrier's mass is the harmonic mean over directions.", "The distance to the next band is the least at one k-point, among the states within 0.1 eV of the edge.", "A density-of-states mass is that of one band with both spins which would hold as many carriers.", "The moments are held in their order, which a real crystal may have lost at 300 K. Another order, even of nearly the same energy, can halve or double a heavy mass.", "Values are capped at 50 mₑ. A heavier mass is only rough, and the interpolation's noise can make it far too light.", "These masses can depend strongly on the U, and with the same U two codes differed by a quarter in one of our tests. Real carriers in such a crystal may hop as small polarons, which are left out.", "Coordinates of k are in the reciprocal axes of the conventional cell.", "The remaining notes are on the crystal's structure and ground state.", "An order of f orbitals can distort a crystal far more here than it really does.", "In our tests on UO₂, CeO₂ and CeF₃, the gap in r²SCAN+U was about 1 to 3 eV too narrow (against the measured gaps in Chen and Kaltsoyannis, J. Phys. Chem. C 126, 11426, 2022; Lukens et al., Chemical Science, 2023; and Itoh et al., Journal of Luminescence, 2009).", "r²SCAN+U can choose the wrong magnetic order, or give one to a crystal that really has none."], "caution": "Some of these results are doubtful; see the notes after them.", "structure": {"cell": {"a": 7.019, "b": 8.354, "c": 8.482, "alpha": 60.58, "beta": 88.31, "gamma": 88.95}, "sites": [["Na", "1a", 0, 0, 0], ["Na", "1a", 0.0634, 0.4571, 0.0874], ["Ce", "1a", 0.0446, 0.711, 0.542], ["Ce", "1a", 0.5194, 0.5174, 0.5408], ["Ce", "1a", 0.5412, 0.9558, 0.5428], ["Br", "1a", 0.1902, 0.8452, 0.7903], ["Br", "1a", 0.2007, 0.3468, 0.8237], ["Br", "1a", 0.3637, 0.8884, 0.2547], ["Br", "1a", 0.3784, 0.3393, 0.3272], ["Br", "1a", 0.6916, 0.1298, 0.7519], ["Br", "1a", 0.7109, 0.5878, 0.8248], ["Br", "1a", 0.8663, 0.6245, 0.2734], ["Br", "1a", 0.882, 0.0944, 0.2894]], "relaxed_in": "r²SCAN+U (U = 1 eV on Ce)", "starting_structure": "a calculated one from the Alexandria database"}, "values": {"electron_mass_mₑ": "over 50", "electron_masses_by_direction_mₑ": {"at 7° from the normal to the bc plane": 29, "at 16° from b": "over 50", "at 16° from the normal to the ab plane": "over 50"}, "electron_density_of_states_mass_mₑ": 13, "effective_density_of_conduction_states_at_300_K_per_cm3": 1.2e+21, "conduction_bottom_at": "Γ", "distance_to_the_next_conduction_band_of_its_spin_eV": 0.05, "distance_to_the_conduction_bottom_of_the_other_spin_eV": 0.14, "hole_mass_mₑ": 2.3, "hole_masses_by_direction_mₑ": {"along a": 0.84, "at 11° from [01−1]": 13, "at 10° from [011]": 34}, "hole_density_of_states_mass_mₑ": 5.2, "effective_density_of_valence_states_at_300_K_per_cm3": 3e+20, "valence_top_at": "near k = (−0.18, 0.51, 0.09)", "distance_to_the_next_valence_band_of_its_spin_eV": 0.1, "distance_to_the_valence_top_of_the_other_spin_eV": "over 3"}, "ground_state": {"method": "r²SCAN+U", "program": "dft", "energy_above_hull_meV_per_atom": 42, "magnetic_order": "ferromagnetic", "kind_of_order_is_decided_in_this_method": false}, "notes_on_the_results": {"notes": ["Electrons, whose edge lies at Γ: 28.7 mₑ at 7° from the normal to the bc plane, 130 at 16° from b and 390 at 16° from the normal to the ab plane, with a harmonic mean of 66. Their density-of-states mass, that of one band with both spins which would hold as many carriers as all their valleys do, is 13.0 mₑ. At the edge's own wavevector, the next band of its spin lies 0.11 eV higher. Among the states within 0.1 eV of the edge, that vertical distance falls to about 0.05 eV. The other spin's edge lies about 0.14 eV higher.", "The valence band comes within 0.02 eV of its top at a point near k = (0.17, −0.22, 0.33) too.", "Holes, whose edge lies at a point near k = (−0.18, 0.51, 0.09): 0.84 mₑ along a, 13.2 at 11° from [01−1] and 33.9 at 10° from [011], with a harmonic mean of 2.32. Their band comes within 0.02 eV of that edge at a point near k = (0.17, −0.22, 0.33). Their density-of-states mass, that of one band with both spins which would hold as many carriers as all their valleys do, is 5.20 mₑ. At the edge's own wavevector, the next band of its spin lies 0.43 eV lower. Among the states within 0.1 eV of the edge, that vertical distance falls to about 0.10 eV. The other spin's edge lies about 3.80 eV lower.", "HSE06 puts the conduction bottom near k = (0.13, 0.01, −0.47), so the electrons' masses may differ from these.", "HSE06 puts the valence top near k = (0.13, 0.01, −0.47), so the holes' masses may differ from these.", "The gap of these bands, 0.39 eV, is well under HSE06's, 0.72, so their edges may be other states than the real ones, or have other shapes.", "The conduction band may be cerium's 4f, which r²SCAN misplaces.", "The remaining notes are on the crystal's structure and ground state.", "The crystal's relaxation began in space group C2/m with 13 atoms in the primitive cell, and didn't keep that symmetry.", "The magnetic order is undecided, since an order that lay near or below parallel spins in rougher runs has no final run on this structure."]}, "run_times": {"this_property": ["r²SCAN+U single point with band energies, 6 runs (13 atoms, 120 k-points, spin-polarised): from 9.0 min (bands at 71 k-points) to 20 min (bands at 263 k-points) on 16 vCPUs (Intel Xeon), summing to 78 min.", "BoltzTraP2, band interpolation and Boltzmann transport (13 atoms, 12 bands, 590 irreducible k-points): 8 s on 4 vCPUs (AMD EPYC).", "Together these used 21 vCPU-hours."]}}